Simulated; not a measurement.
{"formula": "Fr3H2F", "space_group": "Immm", "property": "refractive index and optical absorption", "method": {"name": "r²SCAN+rVV10 by independent particles, moved to HSE06's gap, without excitons, local fields, phonons or spin–orbit coupling", "program": "dft", "known_error": "In our tests on 54 crystals with direct gaps over 1.2 eV, it missed the refractive index measured below the gap by 3% on average, while Abbe numbers were about a quarter too high, and absorption near the edge was often only half the measured."}, "notes": ["The onsets share the error of HSE06's gap. In our tests on 150 semiconductors to which it gave 1 to 4 eV, HSE06 missed the measured gap by 0.3 eV on average, and was up to about 1 eV too narrow in ionic ones.", "Coordinates of k are in the reciprocal axes of the conventional cell.", "The remaining notes are on the crystal's structure and ground state.", "Nearly all the compounds of Fr from which the hull is built are copies of like elements' compounds, so a missing competing phase is likelier than usual.", "The gap in r²SCAN+rVV10 is typically 20 to 30% too narrow, by our tests."], "values": {"refractive_index_at_long_wavelengths": 1.75, "electronic_permittivity": 3.06, "refractive_index_at_589_nm": 1.8, "refractive_index_at_589_nm_by_polarisation": {"along a": 1.79, "along b": 1.81, "along c": 1.8}, "birefringence_at_long_wavelengths": 0.016, "birefringence_at_589_nm": 0.021, "abbe_number": 18, "onset_of_direct_absorption_at_1_per_μm_eV": 3.42, "onset_above_band_gap_eV": 0.07, "onset_of_direct_absorption_at_10_per_μm_eV": 4.05, "direct_absorption_at_589_nm_per_μm": 0, "efficiency_of_an_ideal_solar_cell_0.5_μm_thick_by_direct_absorption_percent": 1.6}, "structure": {"cell": {"a": 4.415, "b": 6.27, "c": 13.389}, "sites": [["Fr", "2a", 0, 0, 0], ["Fr", "4i", 0, 0, 0.3416], ["H", "4j", 0.5, 0, 0.1683], ["F", "2d", 0.5, 0, 0.5]], "relaxed_in": "r²SCAN+rVV10", "starting_structure": "a guess, made by putting other elements into another crystal's structure, with its cell estimated from like compounds, by learned potentials and a fit to DFT's volumes"}, "ground_state": {"method": "r²SCAN+rVV10", "program": "dft", "energy_above_hull_meV_per_atom": 3, "magnetic_order": "none"}, "notes_on_the_results": {"notes": ["Every transition is moved up by 0.64 eV, which makes the least direct gap 3.41 eV, as in HSE06. The band gap in HSE06 is 3.36 eV, and without phonons nothing is absorbed between the two.", "The transition across r²SCAN+rVV10's least direct gap, at the zone-boundary point k = (0.5, 0.5, 0), is weak: its Kane energy 2|p|²/m is 0.97 eV, as a mean over polarisations (1.7 along a, 1.2 along b and 0.00 along c). The first transition at that point whose mean Kane energy is 1 eV or more lies 1.50 eV higher.", "The polarisations' onsets lie close together: their spread, from where one reaches 1 per μm to where all do, is 0.03 eV.", "Up to 10 eV, the mean ε₂, smoothed by 0.1 eV, has peaks of 1.9 at 4.9 eV, 1.7 at 6.0 eV and 2.5 at 7.7 eV."]}, "run_times": {"this_property": ["HSE06 single point with band energies (6 atoms, 48 k-points, bands at 6 k-points): 11 s on 16 vCPUs (Intel Xeon).", "r²SCAN+rVV10 single point with independent-particle optics, 2 runs (6 atoms, 120 k-points): 18 s (1 k-point for the optics, 15 empty bands) and 1.8 min (33 empty bands, k·p interpolation between the k-points) on 4 vCPUs (Intel Xeon).", "Together these used 11 vCPU-minutes."]}}